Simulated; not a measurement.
{"formula": "Ac2NI2Cl", "space_group": "Ibam", "property": "relaxed structure and formation energy", "method": {"name": "r²SCAN+rVV10", "program": "our DFT code", "known_error": "On compounds with a large volume per atom in our tests, it missed measured formation enthalpies by 0.06 eV per atom and volumes by 1.7% on average."}, "notes": ["A learned potential took the relaxation's first steps, and DFT finished it. No distortion of lower symmetry was looked for, except any that an order of spins or orbitals brings, so the crystal may be unstable against one.", "The values with spin–orbit coupling rest on a further run, with no atom moved. All the others leave it out. In our tests on six compounds, our DFT code and VASP differed by 0.01 eV per atom on average in the coupling's effect on the formation energy.", "The hull is built from a list of measured and predicted phases of these elements, in the same method. Most of those were relaxed by a learned potential and then loosely by DFT, which in a few left the potential's cell as it was.", "The formation energy is relative to fcc Ac, N₂ molecules, solid I₂ and Cl₂ molecules.", "Our list of phases has no other structure of this formula, so none was compared.", "Actinium has no stable isotope, so this crystal is radioactive.", "The gap of a halide in r²SCAN+rVV10 is typically 25 to 35% too narrow, by our tests.", "With spin–orbit coupling a gap in r²SCAN+rVV10 is usually too narrow, so it needn't be nearer the real one than the gap without."], "structure": {"cell": {"a": 6.93, "b": 16.162, "c": 6.505}, "sites": [["Ac", "8j", 0.183, 0.0842, 0], ["N", "4a", 0, 0, 0.25], ["I", "8j", 0.2549, 0.8163, 0], ["Cl", "4b", 0.5, 0, 0.25]], "relaxed_in": "r²SCAN+rVV10", "before_relaxation": {"source": "a calculated one from the Alexandria database", "space_group": "Ibam", "cell": {"a": 7.132, "b": 16.533, "c": 6.497}, "sites": [["Ac", "8j", 0.1804, 0.0815, 0], ["N", "4a", 0, 0, 0.25], ["I", "8j", 0.2315, 0.8158, 0], ["Cl", "4b", 0.5, 0, 0.25]]}}, "values": {"formation_energy_eV_per_atom": -2.16, "energy_above_hull_meV_per_atom": 0, "cohesive_energy_eV_per_atom": 4.94, "band_gap_eV": 3.04, "gap_is_direct": true, "least_direct_gap_eV": 3.04, "density_g_per_cm3": 6.9, "volume_Å3_per_atom": 30.36, "magnetic_order": "none", "formation_energy_with_spin_orbit_eV_per_atom": -2.144, "band_gap_with_spin_orbit_eV": 2.9, "least_direct_gap_with_spin_orbit_eV": 2.9, "dimensions_of_bonding": 3, "is_polar": false, "nearest_neighbours_Å": {"Ac–N": 2.47, "Ac–Cl": 3.05, "Ac–I": 3.43}, "neighbours": {"Ac": "2 N at 2.47 Å (82° apart), 2 Cl at 3.05 Å, 5 I at 3.43 to 4.21 Å and 5 Ac (1 at 3.72, 2 at 4.12 and 2 at 4.24 Å) [1 more I at 4.36 Å]", "N": "4 Ac at 2.47 Å", "I": "5 Ac at 3.43 to 4.21 Å", "Cl": "4 Ac at 3.05 Å"}, "lowest_mixture_of_other_formulas": [{"formula": "Ac2NI3", "space_group": "P-1", "share_of_atoms": 0.667, "formation_energy_eV_per_atom": -1.838, "structure_is_by_analogy": true}, {"formula": "Ac2NCl3", "space_group": "Ibam", "share_of_atoms": 0.333, "formation_energy_eV_per_atom": -2.595, "structure_is_by_analogy": true}], "energy_above_that_mixture_meV_per_atom": -70}, "notes_on_the_results": {"notes": ["Through its 2 N, 5 I and 2 Cl, Ac shares faces with 4 Ac, edges with 8 Ac, and corners with 4 Ac.", "The relaxed crystal is itself among the listed phases, one from Alexandria.", "No moments survive from a start with parallel spins.", "The band gap is direct, at Γ."]}, "run_times": {"relaxation_and_ground_state": ["The learned potential PET-MAD, first guess at the structure, which DFT may not use (12 atoms): 13 s on 4 vCPUs (Intel Xeon).", "Our DFT code, r²SCAN+rVV10 single point, 3 runs (12 atoms): from 37 s (16 k-points) to 2.8 min (32 k-points, spin-polarised) on 4 vCPUs (Intel Xeon), summing to 5.4 min.", "Our DFT code, r²SCAN+rVV10 relaxation (12 atoms, 32 k-points, 7 steps): 94 s on 16 vCPUs (Intel Xeon).", "Our DFT code, r²SCAN+rVV10 single point with band energies (12 atoms, 32 k-points, bands at 65 k-points): 16 s on 16 vCPUs (AMD EPYC).", "Our DFT code, r²SCAN+rVV10 single point with band energies (12 atoms, 32 k-points, bands at 5 k-points): 46 s on 4 vCPUs (Intel Xeon).", "Our DFT code, r²SCAN+rVV10+SOC single point with band energies, 2 runs (12 atoms, 16 k-points): 93 s (bands at 11 k-points) and 6.8 min (with a search for the band edges over many further k-points) on 16 vCPUs (Intel Xeon).", "Together these used 3.1 vCPU-hours."]}}